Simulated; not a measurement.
{"formula": "SrAg2InSn", "space_group": "Imm2", "property": "plasma frequency and Fermi velocity", "method": {"name": "r²SCAN", "program": "The DFT code and BoltzTraP2 26.3.1", "known_error": "In our tests on 28 metals, its plasma frequencies missed the measured ones by 13% in the median and were mostly too high, most of all in the magnets Fe and FeSn, at 1.7 and 2.6 times the measured."}, "notes": ["BoltzTraP2 interpolated the bands from 674 irreducible k-points. The sums over the Fermi surface are at 300 K, without spin–orbit coupling. The plasma frequency is Drude's, unscreened. All electrons are taken to have one mean free path λ, which isn't calculated. Correlations that make electrons heavier are left out."], "values": {"plasma_frequency_eV": 4.65, "rms_fermi_velocity_1e5_m_per_s": 7.24, "resistivity_times_mean_free_path_1e-16_ohm_m2": 18.2, "lowest_plasma_frequency_eV": 3.85, "highest_plasma_frequency_eV": 5.45, "resistivity_times_mean_free_path_along_best_axis_1e-16_ohm_m2": 15.3, "resistivity_times_mean_free_path_along_worst_axis_1e-16_ohm_m2": 20.7}, "structure": {"cell": {"a": 4.547, "b": 4.708, "c": 11.974}, "sites": [["Sr", "2a", 0, 0, 0], ["Ag", "2a", 0, 0, 0.3836], ["Ag", "2b", 0, 0.5, 0.7395], ["In", "2b", 0, 0.5, 0.2609], ["Sn", "2a", 0, 0, 0.6102]], "relaxed_in": "r²SCAN", "starting_structure": "a calculated one from the Alexandria database"}, "ground_state": {"method": "r²SCAN", "program": "dft", "energy_above_hull_meV_per_atom": 39, "magnetic_order": "none"}, "notes_on_the_results": {"notes": ["The plasma frequency is 5.45 eV along c, 4.50 along b and 3.85 along a, with a root mean square of 4.65. On their own k-mesh, these sums have 0.40 states per eV and atom at the Fermi level.", "The resistivity times λ is 15.3 × 10⁻¹⁶ Ω m² along c, 19.4 along b and 20.7 along a, with a harmonic mean of 18.2."]}, "run_times": {"this_property": ["r²SCAN single point with band energies, 2 runs (5 atoms, 432 k-points): 22 s (bands at 110 k-points) and 35 s (bands at 258 k-points) on 4 vCPUs (AMD EPYC).", "r²SCAN single point with band energies, 3 runs (5 atoms, 432 k-points): from 14 s (bands at 674 k-points) to 21 s (bands at 320 k-points) on 16 vCPUs (AMD EPYC), summing to 49 s.", "BoltzTraP2, band interpolation and Boltzmann transport, 3 runs (5 atoms): from 8 s (3 bands, 110 irreducible k-points) to 9 s (4 bands, 674 irreducible k-points) on 4 vCPUs (Intel Xeon), summing to 26 s.", "Together these used 19 vCPU-minutes."]}}